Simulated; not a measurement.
{"formula": "Mn2FeCuN", "space_group": "P4/mmm", "property": "Bader charges", "method": {"name": "r²SCAN, with Bader's analysis of the density", "program": "our DFT code", "known_error": "In our tests on over 100 crystals, our DFT code's and VASP's mean charges of an element differed by 0.01 e in the median, and by about 0.3 e at most, in perchlorates, where our DFT code's match a calculation with all the electrons."}, "notes": ["A Bader charge is not an oxidation state: in a salt it's usually smaller, and in an alloy it also counts how the atoms share the space.", "Our own script averages the atoms' charges, and gives any maximum of the density on a bond between two like atoms of a non-metal or metalloid to those atoms.", "Electrons between the atoms, as in an electride, count as an atom's unless the density has a maximum there.", "The remaining notes are on the crystal's structure and ground state.", "r²SCAN can give a metal moments that are too large, or that the real one lacks, and can choose the wrong order.", "r²SCAN's large moments on Mn made several metals' volumes over 5% too large in our tests.", "r²SCAN puts the magnetic metals Cr, Fe and Co too low in energy beside many of their compounds, so this crystal's energy above the hull may be too high."], "caution": "The crystal's structure or ground state is in some doubt; see the notes after the results.", "structure": {"cell": {"a": 3.951, "c": 3.739}, "sites": [["Mn", "2e", 0, 0.5, 0.5], ["Fe", "1a", 0, 0, 0], ["Cu", "1c", 0.5, 0.5, 0], ["N", "1b", 0, 0, 0.5]], "relaxed_in": "r²SCAN", "starting_structure": "a calculated one from the Alexandria database"}, "values": {"mean_charges_e": {"Mn": 0.82, "Fe": 0.55, "Cu": -0.55, "N": -1.65}, "mean_basin_volumes_Å3": {"Mn": 11.1, "Fe": 11.5, "Cu": 15.5, "N": 9.1}}, "ground_state": {"method": "r²SCAN", "program": "our DFT code", "energy_above_hull_meV_per_atom": 102, "magnetic_order": "ferromagnetic", "kind_of_order_is_decided_in_this_method": false}, "notes_on_the_results": {"notes": ["The remaining notes are on the crystal's structure and ground state.", "The magnetic order is undecided, since the lowest states are too close to rank with confidence."]}, "run_times": {"this_property": ["Our DFT code, r²SCAN single point with Bader charges (5 atoms, 2,000 k-points, spin-polarised): 77 s on 4 vCPUs (Intel Xeon)."]}}